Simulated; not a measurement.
{"formula": "Sc5Ir4Si10", "space_group": "P4/mbm", "property": "relaxed structure and formation energy", "method": {"name": "r²SCAN", "program": "dft", "known_error": "On alloys and other crystals with few anions or none in our tests, it missed measured formation enthalpies by 0.05 eV per atom and volumes by 1.5% on average. Its competing phases and elements may have used one too. Put on one zero, their energies agreed within 0.13 meV per atom in nine of ten, but about one magnetic run in fifty ended in another state."}, "notes": ["A learned potential took the relaxation's first steps, and DFT finished it. No distortion of lower symmetry was looked for, except any that an order of spins or orbitals brings, so the crystal may be unstable against one.", "The values with spin–orbit coupling rest on a further run, with no atom moved. All the others leave it out.", "The hull is built from a list of measured and predicted phases of these elements, in the same method. Most of those were relaxed by a learned potential and then loosely by DFT, which in a few left the potential's cell as it was.", "In our tests the cohesive energies of 22 transition metals missed by 0.4 eV per atom on average, and a compound carries its elements' errors in proportion.", "The states at the Fermi level are averaged over about 0.1 eV.", "A label such as Sc1 counts that element's sites, in the structure's order.", "The formation energy is relative to hcp Sc (ferromagnetic in r²SCAN, unlike the real metal; the moments lower it by about 40 meV per atom), fcc Ir and diamond Si.", "Our list of phases has no other structure of this formula, so none was compared."], "structure": {"cell": {"a": 12.344, "c": 4.082}, "sites": [["Sc", "2a", 0, 0, 0], ["Sc", "4h", 0.1165, 0.6165, 0.5], ["Sc", "4h", 0.3266, 0.8266, 0.5], ["Ir", "8i", 0.0194, 0.2462, 0], ["Si", "4g", 0.4339, 0.9339, 0], ["Si", "8i", 0.1656, 0.7996, 0], ["Si", "8j", 0.0062, 0.1517, 0.5]], "relaxed_in": "r²SCAN", "before_relaxation": {"source": "a calculated one from the Materials Project", "space_group": "P4/mbm", "cell": {"a": 12.352, "c": 4.093}, "sites": [["Sc", "2a", 0, 0, 0], ["Sc", "4h", 0.1159, 0.6159, 0.5], ["Sc", "4h", 0.327, 0.827, 0.5], ["Ir", "8i", 0.0191, 0.2461, 0], ["Si", "4g", 0.4341, 0.9341, 0], ["Si", "8i", 0.166, 0.7996, 0], ["Si", "8j", 0.0063, 0.1517, 0.5]]}}, "values": {"formation_energy_eV_per_atom": -0.898, "energy_above_hull_meV_per_atom": 0, "cohesive_energy_eV_per_atom": 5.91, "band_gap_eV": 0.0, "states_at_fermi_level_per_eV_per_atom": 0.37, "unenhanced_sommerfeld_coefficient_mJ_per_K2_per_mol_of_atoms": 0.87, "density_g_per_cm3": 6.8, "volume_Å3_per_atom": 16.37, "magnetic_order": "none", "formation_energy_with_spin_orbit_eV_per_atom": -0.893, "band_gap_with_spin_orbit_eV": 0.0, "states_at_fermi_level_with_spin_orbit_per_eV_per_atom": 0.38, "dimensions_of_bonding": 3, "is_polar": false, "nearest_neighbours_Å": {"Si–Si": 2.31, "Ir–Si": 2.35, "Sc–Si": 2.77}, "neighbours": {"Sc1": "12 Si (8 at 2.77 and 4 at 3.21 Å) and 4 Ir at 3.05 Å", "Sc2": "10 Si (8 at 3.10 and 2 at 3.24 Å), 4 Ir at 3.14 Å and 3 Sc (2 at 3.65 and 1 at 3.67 Å)", "Sc3": "8 Si (2 at 2.77, 4 at 2.87 and 2 at 2.99 Å), 4 Ir at 2.96 Å and 3 Sc (2 at 3.65 and 1 at 3.67 Å)", "Ir": "5 Si at 2.35 to 2.45 Å and 5 Sc (2 at 2.96, 1 at 3.05 and 2 at 3.14 Å)", "Si1": "1 Si at 2.31 Å, 2 Ir at 2.39 Å and 6 Sc (2 at 2.77 and 4 at 3.10 Å)", "Si2": "1 Si at 2.34 Å, 2 Ir at 2.35 and 2.45 Å and 5 Sc (2 at 2.87, 2 at 3.10 and 1 at 3.21 Å) [4 more Si at 3.00 to 3.15 Å]", "Si3": "2 Ir at 2.36 Å (120° apart), 2 Si at 2.65 Å and 4 Sc (2 at 2.77, 1 at 2.99 and 1 at 3.24 Å) [4 more Si at 3.00 to 3.15 Å]"}, "lowest_mixture_of_other_formulas": [{"formula": "ScIr3Si7", "space_group": "R-3c", "share_of_atoms": 0.463, "formation_energy_eV_per_atom": -0.715, "structure_is_from": "the Materials Project"}, {"formula": "Sc3IrSi3", "space_group": "Pnma", "share_of_atoms": 0.442, "formation_energy_eV_per_atom": -1.04, "structure_is_from": "the Materials Project"}, {"formula": "Sc3Ir2Si4", "space_group": "Pnma", "share_of_atoms": 0.095, "formation_energy_eV_per_atom": -1.03, "structure_is_by_analogy": true}], "energy_above_that_mixture_meV_per_atom": -10}, "measured": ["Measured: band gap 0 eV (a metal, no gap)."], "notes_on_the_results": {"notes": ["The relaxed crystal is itself among the listed phases, one from the Materials Project, and the Materials Project or the COD lists a sample in its space group.", "No lower state came from starting with parallel or opposed spins."]}, "run_times": {"relaxation_and_ground_state": ["The learned potential PET-MAD, first guess at the structure, which DFT may not use (38 atoms): 12 s on 4 vCPUs (AMD EPYC).", "r²SCAN single point, 2 runs (38 atoms): 23 s (48 k-points, light settings) and 62 s (16 k-points, spin-polarised) on 4 vCPUs (AMD EPYC).", "r²SCAN single point, 11 runs: from 10 s (38 atoms, 81 k-points, light settings) to 46 s (76 atoms, 24 k-points, spin-polarised, light settings) on 16 vCPUs (AMD EPYC), summing to 5.3 min.", "r²SCAN relaxation (38 atoms, 81 k-points, 5 steps): 24 s on 16 vCPUs (AMD EPYC).", "r²SCAN single point with band energies (38 atoms, 80 k-points, bands at 51 k-points): 34 s on 16 vCPUs (AMD EPYC).", "r²SCAN single point with density of states (38 atoms, 32 k-points, 256-point k-mesh for the density of states): 26 s on 16 vCPUs (AMD EPYC).", "r²SCAN+SOC single point with density of states (38 atoms, 32 k-points, 256-point k-mesh for the density of states): 93 s on 16 vCPUs (AMD EPYC).", "Together these used 2.3 vCPU-hours."]}}